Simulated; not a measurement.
{"formula": "CaAu6Sb2", "space_group": "C2/m", "property": "Mössbauer parameters", "of": {"nucleus": "197Au"}, "method": {"name": "r²SCAN", "program": "dft", "known_error": "Those of linear gold(I) were 11 to 38% too small, and those of square-planar gold(III) up to 1.9 mm/s off, most of all where the measured one is near zero."}, "notes": ["Spin–orbit coupling is left out, which can move the gradients at and beside Au and Sb. In our tests it moved some heavy elements' by next to nothing, and Bi's in Bi₂Se₃ by over half.", "Where the asymmetry is near 1, the signs and Vzz's axis say little.", "The line was fitted to shifts from −1.47 to +2.45 mm/s, so one outside that range may be further off."], "values": {"sites": {"Au1": {"isomer_shift_mm_per_s": null, "quadrupole_splitting_mm_per_s": -3.36, "Vzz_1e21_V_per_m2": -27.9, "asymmetry": 0.94, "Vzz_axis": "along b"}, "Au2": {"isomer_shift_mm_per_s": null, "quadrupole_splitting_mm_per_s": 2.79, "Vzz_1e21_V_per_m2": 25.5, "asymmetry": 0.45, "Vzz_axis": "at 90° to its shortest bond (to Au)"}}}, "structure": {"cell": {"a": 7.602, "b": 13.815, "c": 4.35, "beta": 116.77}, "sites": [["Ca", "2a", 0, 0, 0], ["Au", "4i", 0.3245, 0, 0.6833], ["Au", "8j", 0.1929, 0.172, 0.7742], ["Sb", "4h", 0, 0.3474, 0.5]], "relaxed_in": "r²SCAN", "starting_structure": "a calculated one from the Alexandria database"}, "ground_state": {"method": "r²SCAN", "program": "dft", "energy_above_hull_meV_per_atom": 97, "magnetic_order": "none"}, "notes_on_the_results": {"notes": ["The parameters are for atoms at rest. Velocities are for the γ ray of 77.3 keV. The splitting has the sign of eQVzz, for the ground level's tabulated quadrupole moment Q of +547 mb (Stone, IAEA, INDC(NDS)-0833, 2021). A site's number counts its element's sites in the structure's order.", "At Au1 the isomer shift comes out as +3.88 mm/s.", "At Au2 the isomer shift comes out as +2.21 mm/s.", "By Löwdin's projections in the DFT code, Au1's d orbitals hold 9.68 electrons, and dxy + dx²−y² − (dxz + dyz)/2 − dz² is +0.07, with z along the axis of Vzz; Au2's d orbitals hold 9.72 electrons, and dxy + dx²−y² − (dxz + dyz)/2 − dz² is −0.05, with z along the axis of Vzz. These counts move charge from anions to cations, so they compare only between sites with like neighbours, and to about 0.03 electron. A positive imbalance makes Vzz more positive, but uneven p orbitals, which aren't counted, often outweigh it.", "The isomer shift is against a source in Pt, from the density at the nucleus by a straight line that is fitted to the measured shifts of 12 sites. It misses those by nearly a fifth of their range, so the shift isn't given as a value."]}, "run_times": {"this_property": ["r²SCAN single point with electric field gradients (9 atoms, 2,100 k-points): 70 s on 16 vCPUs (Intel Xeon).", "r²SCAN single point with electric field gradients on a coarser k-mesh as a check (9 atoms, 975 k-points): 4.0 min on 4 vCPUs (Intel Xeon).", "r²SCAN single point (9 atoms, 468 k-points): 30 s on 16 vCPUs (Intel Xeon).", "Together these used 43 vCPU-minutes."]}}